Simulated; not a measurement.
{"formula": "Sr2InN", "space_group": "Cmcm", "property": "plasma frequency and Fermi velocity", "method": {"name": "r²SCAN+rVV10", "program": "The DFT code and BoltzTraP2 26.3.1", "known_error": "In our tests on 28 metals, its plasma frequencies missed the measured ones by 13% in the median and were mostly too high, most of all in the magnets Fe and FeSn, at 1.7 and 2.6 times the measured."}, "notes": ["BoltzTraP2 interpolated the bands from 1224 irreducible k-points. The sums over the Fermi surface are at 300 K, without spin–orbit coupling. The plasma frequency is Drude's, unscreened. All electrons are taken to have one mean free path λ, which isn't calculated. Correlations that make electrons heavier are left out."], "values": {"plasma_frequency_eV": 2.51, "rms_fermi_velocity_1e5_m_per_s": 3.99, "resistivity_times_mean_free_path_1e-16_ohm_m2": 34.4, "lowest_plasma_frequency_eV": 0.81, "highest_plasma_frequency_eV": 3.58, "resistivity_times_mean_free_path_along_best_axis_1e-16_ohm_m2": 18.3, "resistivity_times_mean_free_path_along_worst_axis_1e-16_ohm_m2": 209}, "structure": {"cell": {"a": 3.689, "b": 21.154, "c": 5.256}, "sites": [["Sr", "4c", 0, 0.1166, 0.25], ["Sr", "4c", 0, 0.283, 0.25], ["In", "4c", 0, 0.4645, 0.25], ["N", "4c", 0, 0.6981, 0.25]], "relaxed_in": "r²SCAN+rVV10", "starting_structure": "a calculated one, made by putting other elements into a structure from the Materials Project or the Crystallography Open Database and relaxing it with the learned potential PET-OMat"}, "ground_state": {"method": "r²SCAN+rVV10", "program": "dft", "energy_above_hull_meV_per_atom": 20, "magnetic_order": "none"}, "notes_on_the_results": {"notes": ["The plasma frequency is 3.58 eV along a, 2.34 along c and 0.81 along b, with a root mean square of 2.51. On their own k-mesh, these sums have 0.39 states per eV and atom at the Fermi level.", "The resistivity times λ is 18.3 × 10⁻¹⁶ Ω m² along a, 36.0 along c and 209 along b, with a harmonic mean of 34.4."]}, "run_times": {"this_property": ["r²SCAN+rVV10 single point with band energies, 7 runs (8 atoms, 288 k-points): from 9 s (bands at 204 k-points) to 20 s (bands at 1,224 k-points) on 16 vCPUs (AMD EPYC), summing to 87 s.", "BoltzTraP2, band interpolation and Boltzmann transport, 4 runs (8 atoms, 5 bands): from 4 s (81 irreducible k-points) to 10 s (1,224 irreducible k-points) on 4 vCPUs (AMD EPYC), summing to 23 s.", "Together these used 25 vCPU-minutes."]}}